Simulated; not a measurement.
{"material": "amorphous Si₀.₈Be₀.₂O₁.₈ on Si", "family": "amorphous insulators on silicon, germanium and other cubic channels", "design": {"channel": "Si", "host": "Si", "guest": "Be", "share": 0.2, "nitrogen": 0}, "what": "one periodic stack of amorphous Si₀.₈Be₀.₂O₁.₈ and Si(001), with two interfaces", "formula": "Be9O97Si124", "method": "A stack is periodic, with two abrupt interfaces on Si(001), and has no native oxide, interlayer, hydrogen or fixed charge. The insulator has just enough extra anions to take the electrons of the faces' cut bonds. The insulator was melted and quenched between the faces by the learned potential PET-MAD, with every mass set to 25 u, under restraints that keep the channel whole, its back bonds free of anions, the anions apart and the film unpolarised. Then r²SCAN relaxed it for up to about eight steps at one k-point, with the channel's inner planes held, and lined up the two sides by the potentials at their atoms. The insulator's edges are medians over 6 cells of the glass alone, which PET-MAD quenched and r²SCAN relaxed. They are from PBE0 with 1/ε∞ of exact exchange, in one snapshot of PET-MAD's zero-point and 300 K vibrations. The channel's edges are HSE06's at r²SCAN's lattice, with the valence edge raised as spin–orbit coupling raises r²SCAN's. The code is our DFT code, but for the channel's lattice and spin–orbit shift and the glass's ε∞, which are VASP's.", "check_against_measurements": {"summary": "This method failed its check, against internal photoemission from one group on 12 channels and photoemission from seven groups on silicon. Between channels, a change in the insulator's conduction edge over the channel's valence edge was 0.68 eV off (root mean square), where 0.5 was allowed and predicting no change gives 0.70. A change of insulator was 0.69 eV off for electrons, against 0.64, and 0.87 for holes, against 0.92. Without silica, both were about twice as far off as predicting no change. Against internal photoemission, the conduction edges of insulators other than silica lay 0.5 eV too low on silicon, on average, and 0.5 eV too high on germanium. Barriers for holes were 0.7 eV too high on average, and Al₂O₃'s and HfO₂'s on silicon 0.9 to 2.3 eV too high. Nine of the alloy channels weren't compared, SiGe among them. The channel's gap, which the barrier for electrons subtracts, is unchecked, as are the density, the permittivity and the bonds.", "properties": {}}, "caveats": ["The potential feels no long-range field, and it sets where the ions near the interface end up, and so the interface's dipole. Melting eight pairs again in r²SCAN moved their mean barriers by up to 0.7 eV, and the standard errors leave that out.", "A stack has a gap if r²SCAN gives it over 0.3 eV at its one k-point. The others are averaged in, and the mean is unsound if they are the majority.", "By our own rule, a cell is partly crystallised if its cations' strongest Bragg peak is over half a perfect crystal's. Glassy ones have 0.15 to 0.4 of it, and some lie between.", "The hybrid's gaps of these glasses can miss those of real films by about 2 eV either way. Silica's is 9.9 eV against a measured 8.9 (Afanas'ev and Stesmans, 2000)."], "against_photoemission": "This very pair wasn't compared. In the check's SiO₂ on Si, the insulator's conduction edge over the channel's valence edge is 0.11 eV below the median of 3 series of measurements (whose values span 0.2 eV), and the barrier for holes is 1.13 eV above the median of 5 series of measurements (whose values span 0.5 eV). This design may miss by another amount.", "this_stack": {"electron_barrier_ev": 3.226, "hole_barrier_ev": 4.947, "r2scan_gap_at_one_k_point_ev": 0.951}, "mean_of_all_stacks": {"electron_barrier_ev": 3.11, "hole_barrier_ev": 5.065, "percent_with_a_gap": 80.0}, "partly_crystallised": false, "strongest_bragg_peak_of_the_cations": 0.218, "mean_atom_of_the_channel_faces": {"bonds_to_insulator_anions": 2.0, "bonds_to_insulator_cations": 0.0, "bonds_along_the_face": 0.0, "share_with_under_four_bonds": 0.062}, "largest_force_left_ev_angstrom": 0.078, "quench_ps": 13.8, "structure_from_learned_potential": {"lattice_angstrom": [[10.88, 0.0, 0.0], [0.0, 10.88, 0.0], [0.0, 0.0, 33.305]], "sites_fractional": [["Si", 0.0131, 0.0294, 0.4109], ["Si", 0.2193, 0.2337, 0.4061], ["Si", 0.967, 0.4711, 0.3956], ["Si", 0.2704, 0.759, 0.4048], ["Si", 0.457, 0.982, 0.4105], ["Si", 0.7401, 0.283, 0.4181], ["Si", 0.5312, 0.5339, 0.4026], ["Si", 0.727, 0.7454, 0.4124], ["Si", 0.1251, 0.3738, 0.3632], ["Si", 0.3674, 0.1277, 0.3674], ["Si", 0.1206, 0.8791, 0.3706], ["Si", 0.3822, 0.6308, 0.3632], ["Si", 0.6322, 0.3818, 0.3665], ["Si", 0.8619, 0.1376, 0.3736], ["Si", 0.6196, 0.8866, 0.3716], ["Si", 0.8692, 0.6407, 0.369], ["Si", 0.9914, 0.2447, 0.3269], ["Si", 0.2467, 0.9987, 0.3269], ["Si", 0.0023, 0.7545, 0.3278], ["Si", 0.2536, 0.5024, 0.3257], ["Si", 0.5009, 0.2524, 0.328], ["Si", 0.7509, 0.0051, 0.3298], ["Si", 0.5073, 0.7588, 0.3258], ["Si", 0.7548, 0.5043, 0.3261], ["Si", 0.125, 0.125, 0.2858], ["Si", 0.375, 0.375, 0.2858], ["Si", 0.125, 0.625, 0.2858], ["Si", 0.375, 0.875, 0.2858], ["Si", 0.625, 0.125, 0.2858], ["Si", 0.875, 0.375, 0.2858], ["Si", 0.625, 0.625, 0.2858], ["Si", 0.875, 0.875, 0.2858], ["Si", 0.0, 0.0, 0.245], ["Si", 0.25, 0.25, 0.245], ["Si", 0.0, 0.5, 0.245], ["Si", 0.25, 0.75, 0.245], ["Si", 0.5, 0.0, 0.245], ["Si", 0.75, 0.25, 0.245], ["Si", 0.5, 0.5, 0.245], ["Si", 0.75, 0.75, 0.245], ["Si", 0.125, 0.375, 0.2042], ["Si", 0.375, 0.125, 0.2042], ["Si", 0.125, 0.875, 0.2042], ["Si", 0.375, 0.625, 0.2042], ["Si", 0.625, 0.375, 0.2042], ["Si", 0.875, 0.125, 0.2042], ["Si", 0.625, 0.875, 0.2042], ["Si", 0.875, 0.625, 0.2042], ["Si", 0.0, 0.25, 0.1633], ["Si", 0.25, 0.0, 0.1633], ["Si", 0.0, 0.75, 0.1633], ["Si", 0.25, 0.5, 0.1633], ["Si", 0.5, 0.25, 0.1633], ["Si", 0.75, 0.0, 0.1633], ["Si", 0.5, 0.75, 0.1633], ["Si", 0.75, 0.5, 0.1633], ["Si", 0.125, 0.125, 0.1225], ["Si", 0.375, 0.375, 0.1225], ["Si", 0.125, 0.625, 0.1225], ["Si", 0.375, 0.875, 0.1225], ["Si", 0.625, 0.125, 0.1225], ["Si", 0.875, 0.375, 0.1225], ["Si", 0.625, 0.625, 0.1225], ["Si", 0.875, 0.875, 0.1225], ["Si", 0.0014, 0.0009, 0.0789], ["Si", 0.2543, 0.2409, 0.0826], ["Si", 0.0021, 0.4996, 0.0815], ["Si", 0.2472, 0.7541, 0.0787], ["Si", 0.5088, 0.9941, 0.0811], ["Si", 0.7481, 0.2461, 0.082], ["Si", 0.494, 0.5101, 0.0819], ["Si", 0.7518, 0.7459, 0.0808], ["Si", 0.1234, 0.3616, 0.044], ["Si", 0.3874, 0.1225, 0.0417], ["Si", 0.1367, 0.8894, 0.0344], ["Si", 0.3686, 0.6256, 0.0364], ["Si", 0.6261, 0.3849, 0.046], ["Si", 0.8594, 0.1131, 0.0384], ["Si", 0.6259, 0.8626, 0.0377], ["Si", 0.8816, 0.6271, 0.0391], ["Si", 0.968, 0.2658, 0.0056], ["Si", 0.2996, 0.9976, 0.9917], ["Si", 0.993, 0.7694, 0.9985], ["Si", 0.2632, 0.4621, 0.0029], ["Si", 0.49, 0.2778, 0.0062], ["Si", 0.7673, 0.9542, 0.9928], ["Si", 0.4809, 0.7659, 0.9941], ["Si", 0.7651, 0.4808, 0.0026], ["O", 0.2092, 0.7048, 0.7945], ["O", 0.389, 0.5049, 0.7117], ["O", 0.2909, 0.3375, 0.5829], ["O", 0.2697, 0.6627, 0.9222], ["O", 0.1199, 0.1321, 0.4224], ["O", 0.4803, 0.5335, 0.9029], ["O", 0.47, 0.3499, 0.8429], ["O", 0.8706, 0.3769, 0.9933], ["O", 0.8691, 0.4984, 0.8522], ["O", 0.7172, 0.3479, 0.4638], ["O", 0.6325, 0.1727, 0.431], ["Si", 0.3964, 0.3444, 0.6182], ["Si", 0.6512, 0.0617, 0.7042], ["O", 0.9308, 0.4535, 0.6681], ["O", 0.7786, 0.3514, 0.6134], ["Si", 0.06, 0.7331, 0.5403], ["O", 0.7397, 0.1258, 0.737], ["Si", 0.9898, 0.4535, 0.8752], ["O", 0.4598, 0.2718, 0.4856], ["O", 0.5814, 0.2269, 0.9711], ["O", 0.7936, 0.206, 0.934], ["O", 0.029, 0.4197, 0.7399], ["O", 0.6634, 0.5648, 0.8169], ["O", 0.8415, 0.1998, 0.513], ["O", 0.1832, 0.4414, 0.6783], ["Si", 0.9344, 0.2342, 0.9236], ["O", 0.0405, 0.3405, 0.6117], ["Si", 0.04, 0.4868, 0.6975], ["O", 0.5987, 0.7256, 0.7566], ["O", 0.973, 0.1627, 0.8808], ["O", 0.4858, 0.879, 0.8063], ["O", 0.4682, 0.4617, 0.4393], ["Si", 0.1073, 0.2252, 0.8628], ["Si", 0.7681, 0.6063, 0.8471], ["O", 0.4363, 0.6352, 0.7901], ["O", 0.3664, 0.8651, 0.4189], ["O", 0.9468, 0.378, 0.9143], ["O", 0.3875, 0.8771, 0.9806], ["O", 0.7029, 0.0741, 0.6575], ["O", 0.4848, 0.3574, 0.7671], ["Si", 0.017, 0.4786, 0.521], ["Si", 0.1326, 0.7477, 0.6864], ["O", 0.6035, 0.1212, 0.899], ["O", 0.8366, 0.74, 0.7471], ["O", 0.8051, 0.3294, 0.7715], ["O", 0.3095, 0.2755, 0.7236], ["O", 0.1726, 0.8255, 0.7264], ["O", 0.674, 0.3417, 0.542], ["O", 0.0141, 0.5922, 0.5521], ["Si", 0.6795, 0.9911, 0.9011], ["O", 0.5336, 0.3028, 0.6029], ["Si", 0.1475, 0.3025, 0.5769], ["Si", 0.6745, 0.2918, 0.5877], ["O", 0.0698, 0.5659, 0.8936], ["O", 0.1259, 0.1968, 0.6724], ["O", 0.1775, 0.4916, 0.9635], ["Be", 0.2932, 0.1996, 0.9259], ["O", 0.7842, 0.8057, 0.4533], ["O", 0.056, 0.8232, 0.5763], ["Be", 0.5806, 0.6072, 0.7851], ["O", 0.8808, 0.3717, 0.4157], ["Si", 0.2888, 0.057, 0.8191], ["Si", 0.2127, 0.6, 0.4843], ["Si", 0.8771, 0.8025, 0.7913], ["O", 0.6274, 0.358, 0.9038], ["O", 0.0815, 0.5256, 0.4793], ["Si", 0.306, 0.5361, 0.6723], ["Si", 0.4844, 0.3722, 0.89], ["Be", 0.4833, 0.77, 0.7806], ["O", 0.4621, 0.0411, 0.4558], ["O", 0.0622, 0.8289, 0.6549], ["O", 0.0174, 0.8497, 0.7901], ["O", 0.6985, 0.9682, 0.9498], ["O", 0.2349, 0.6692, 0.4421], ["Si", 0.8826, 0.8795, 0.4822], ["Si", 0.4618, 0.8873, 0.8535], ["Si", 0.2988, 0.5899, 0.803], ["Si", 0.7531, 0.0907, 0.5296], ["O", 0.0644, 0.3598, 0.8454], ["O", 0.8615, 0.9253, 0.6125], ["Be", 0.4119, 0.2015, 0.6959], ["O", 0.6896, 0.5221, 0.9613], ["O", 0.918, 0.1468, 0.6342], ["Si", 0.76, 0.1913, 0.7811], ["Si", 0.7093, 0.8241, 0.7478], ["O", 0.0127, 0.2014, 0.9633], ["Be", 0.9218, 0.3772, 0.7608], ["O", 0.2682, 0.4658, 0.7781], ["O", 0.3858, 0.1567, 0.8009], ["O", 0.628, 0.6352, 0.422], ["O", 0.0977, 0.3605, 0.5357], ["O", 0.1954, 0.7021, 0.5191], ["O", 0.884, 0.8627, 0.9833], ["Si", 0.137, 0.6048, 0.9349], ["Si", 0.3587, 0.4003, 0.7456], ["O", 0.2405, 0.9503, 0.7887], ["Si", 0.1583, 0.8335, 0.7746], ["O", 0.6179, 0.107, 0.5105], ["O", 0.9587, 0.972, 0.4528], ["O", 0.1309, 0.1571, 0.5895], ["O", 0.3145, 0.4928, 0.4947], ["Si", 0.8072, 0.0533, 0.6243], ["O", 0.851, 0.7205, 0.8309], ["O", 0.7609, 0.9001, 0.7873], ["O", 0.2589, 0.6753, 0.6687], ["O", 0.2682, 0.3171, 0.4432], ["O", 0.7029, 0.6366, 0.8914], ["O", 0.8103, 0.9602, 0.5168], ["Si", 0.3617, 0.6308, 0.8864], ["Be", 0.9927, 0.8566, 0.616], ["Si", 0.378, 0.3845, 0.4676], ["O", 0.054, 0.7031, 0.9588], ["O", 0.6597, 0.9126, 0.7127], ["O", 0.2853, 0.0865, 0.9543], ["O", 0.5816, 0.8986, 0.8814], ["O", 0.0531, 0.6324, 0.703], ["O", 0.3794, 0.3719, 0.9913], ["O", 0.1646, 0.1336, 0.8303], ["Be", 0.8703, 0.0841, 0.8521], ["O", 0.8779, 0.4415, 0.5127], ["Be", 0.2268, 0.2875, 0.6835], ["O", 0.9723, 0.7816, 0.5028], ["Si", 0.6152, 0.6003, 0.9281], ["O", 0.1827, 0.2404, 0.9022], ["O", 0.3576, 0.2558, 0.6549], ["Si", 0.5455, 0.156, 0.4708], ["Si", 0.056, 0.1929, 0.6315], ["Si", 0.6489, 0.2295, 0.9281], ["O", 0.4007, 0.2904, 0.9167], ["O", 0.3848, 0.4868, 0.6337], ["Si", 0.494, 0.2593, 0.8045], ["O", 0.6261, 0.1965, 0.8041], ["O", 0.8058, 0.9924, 0.878], ["O", 0.5426, 0.7073, 0.9523], ["O", 0.858, 0.1282, 0.8102], ["Be", 0.903, 0.3908, 0.6302], ["O", 0.4137, 0.7539, 0.869], ["O", 0.2992, 0.553, 0.8507], ["O", 0.7314, 0.1269, 0.5803], ["O", 0.5157, 0.1182, 0.7044], ["Si", 0.7783, 0.3361, 0.5071], ["O", 0.3549, 0.9927, 0.8582]]}, "structure_after_r2scan": {"lattice_angstrom": [[10.88, 0.0, 0.0], [0.0, 10.88, 0.0], [0.0, 0.0, 33.305]], "sites_fractional": [["Si", 0.014, 0.0207, 0.4108], ["Si", 0.2174, 0.226, 0.4074], ["Si", 0.9651, 0.4639, 0.3948], ["Si", 0.2722, 0.7555, 0.4043], ["Si", 0.4568, 0.9766, 0.4106], ["Si", 0.7425, 0.275, 0.4161], ["Si", 0.529, 0.5294, 0.4014], ["Si", 0.7235, 0.7371, 0.4123], ["Si", 0.1277, 0.37, 0.3642], ["Si", 0.3674, 0.124, 0.3684], ["Si", 0.1209, 0.8737, 0.3707], ["Si", 0.3818, 0.6287, 0.3625], ["Si", 0.6318, 0.379, 0.3662], ["Si", 0.8648, 0.1311, 0.3736], ["Si", 0.6195, 0.8827, 0.3722], ["Si", 0.8677, 0.6358, 0.3691], ["Si", 0.9914, 0.2437, 0.327], ["Si", 0.246, 0.997, 0.327], ["Si", 0.0005, 0.7516, 0.3276], ["Si", 0.2523, 0.5004, 0.3255], ["Si", 0.4992, 0.2504, 0.328], ["Si", 0.7497, 0.0021, 0.3295], ["Si", 0.5069, 0.7579, 0.3257], ["Si", 0.753, 0.5018, 0.3257], ["Si", 0.125, 0.125, 0.2858], ["Si", 0.375, 0.375, 0.2858], ["Si", 0.125, 0.625, 0.2858], ["Si", 0.375, 0.875, 0.2858], ["Si", 0.625, 0.125, 0.2858], ["Si", 0.875, 0.375, 0.2858], ["Si", 0.625, 0.625, 0.2858], ["Si", 0.875, 0.875, 0.2858], ["Si", 0.0, 0.0, 0.245], ["Si", 0.25, 0.25, 0.245], ["Si", 0.0, 0.5, 0.245], ["Si", 0.25, 0.75, 0.245], ["Si", 0.5, 0.0, 0.245], ["Si", 0.75, 0.25, 0.245], ["Si", 0.5, 0.5, 0.245], ["Si", 0.75, 0.75, 0.245], ["Si", 0.125, 0.375, 0.2042], ["Si", 0.375, 0.125, 0.2042], ["Si", 0.125, 0.875, 0.2042], ["Si", 0.375, 0.625, 0.2042], ["Si", 0.625, 0.375, 0.2042], ["Si", 0.875, 0.125, 0.2042], ["Si", 0.625, 0.875, 0.2042], ["Si", 0.875, 0.625, 0.2042], ["Si", 0.0, 0.25, 0.1633], ["Si", 0.25, 0.0, 0.1633], ["Si", 0.0, 0.75, 0.1633], ["Si", 0.25, 0.5, 0.1633], ["Si", 0.5, 0.25, 0.1633], ["Si", 0.75, 0.0, 0.1633], ["Si", 0.5, 0.75, 0.1633], ["Si", 0.75, 0.5, 0.1633], ["Si", 0.125, 0.125, 0.1225], ["Si", 0.375, 0.375, 0.1225], ["Si", 0.125, 0.625, 0.1225], ["Si", 0.375, 0.875, 0.1225], ["Si", 0.625, 0.125, 0.1225], ["Si", 0.875, 0.375, 0.1225], ["Si", 0.625, 0.625, 0.1225], ["Si", 0.875, 0.875, 0.1225], ["Si", 0.001, 0.001, 0.079], ["Si", 0.2534, 0.242, 0.0831], ["Si", 0.0015, 0.5001, 0.082], ["Si", 0.2471, 0.7552, 0.0789], ["Si", 0.5084, 0.9947, 0.0816], ["Si", 0.7483, 0.2462, 0.082], ["Si", 0.494, 0.5102, 0.0822], ["Si", 0.7516, 0.7464, 0.0811], ["Si", 0.1225, 0.3628, 0.0446], ["Si", 0.3867, 0.1237, 0.0428], ["Si", 0.1373, 0.8916, 0.0346], ["Si", 0.3687, 0.6268, 0.0368], ["Si", 0.6267, 0.3863, 0.0464], ["Si", 0.8597, 0.1137, 0.0381], ["Si", 0.6261, 0.8643, 0.0382], ["Si", 0.8825, 0.6289, 0.0397], ["Si", 0.9673, 0.2688, 0.0062], ["Si", 0.2989, 0.0011, 0.993], ["Si", 0.9943, 0.7707, 0.9996], ["Si", 0.2636, 0.4626, 0.0042], ["Si", 0.4893, 0.2782, 0.0079], ["Si", 0.7683, 0.9547, 0.9937], ["Si", 0.4796, 0.769, 0.9953], ["Si", 0.7653, 0.4845, 0.0036], ["O", 0.21, 0.7111, 0.795], ["O", 0.3954, 0.5084, 0.7105], ["O", 0.2998, 0.3365, 0.5819], ["O", 0.2714, 0.6616, 0.9223], ["O", 0.1182, 0.1241, 0.4238], ["O", 0.4828, 0.5378, 0.9027], ["O", 0.48, 0.3532, 0.8436], ["O", 0.8699, 0.38, 0.9936], ["O", 0.8702, 0.5091, 0.8521], ["O", 0.7173, 0.3391, 0.4625], ["O", 0.6368, 0.1636, 0.4304], ["Si", 0.4057, 0.3461, 0.6168], ["Si", 0.659, 0.0672, 0.7028], ["O", 0.9417, 0.4648, 0.6628], ["O", 0.7901, 0.3475, 0.6117], ["Si", 0.0603, 0.7194, 0.5395], ["O", 0.7472, 0.1297, 0.7362], ["Si", 0.9867, 0.457, 0.8757], ["O", 0.4658, 0.2671, 0.4853], ["O", 0.5777, 0.2238, 0.9723], ["O", 0.7925, 0.2045, 0.9363], ["O", 0.0288, 0.4138, 0.7353], ["O", 0.6642, 0.5775, 0.8173], ["O", 0.8459, 0.19, 0.5113], ["O", 0.191, 0.4441, 0.6764], ["Si", 0.9312, 0.2371, 0.9242], ["O", 0.0494, 0.3364, 0.6095], ["Si", 0.0468, 0.4887, 0.6945], ["O", 0.5995, 0.734, 0.7561], ["O", 0.9705, 0.165, 0.8815], ["O", 0.4883, 0.885, 0.807], ["O", 0.4612, 0.449, 0.4354], ["Si", 0.1046, 0.2278, 0.8634], ["Si", 0.7691, 0.6169, 0.8477], ["O", 0.4375, 0.6428, 0.7894], ["O", 0.3657, 0.861, 0.4205], ["O", 0.9363, 0.3804, 0.9135], ["O", 0.3869, 0.8805, 0.9818], ["O", 0.7129, 0.0779, 0.6567], ["O", 0.4863, 0.3644, 0.7679], ["Si", 0.0248, 0.4661, 0.5184], ["Si", 0.1385, 0.7487, 0.6861], ["O", 0.6034, 0.1241, 0.9], ["O", 0.838, 0.7437, 0.7474], ["O", 0.8045, 0.3342, 0.7712], ["O", 0.3155, 0.2805, 0.7227], ["O", 0.1778, 0.828, 0.726], ["O", 0.6826, 0.3375, 0.5406], ["O", 0.0183, 0.5765, 0.5508], ["Si", 0.6782, 0.9934, 0.902], ["O", 0.5437, 0.3041, 0.6024], ["Si", 0.1578, 0.2971, 0.5751], ["Si", 0.6841, 0.2901, 0.5862], ["O", 0.0699, 0.565, 0.8952], ["O", 0.133, 0.2, 0.6716], ["O", 0.1788, 0.4914, 0.9644], ["Be", 0.2922, 0.2033, 0.9267], ["O", 0.7817, 0.7947, 0.4539], ["O", 0.0549, 0.8049, 0.5769], ["Be", 0.5821, 0.6163, 0.7849], ["O", 0.8841, 0.3623, 0.4161], ["Si", 0.2877, 0.0628, 0.8193], ["Si", 0.2188, 0.593, 0.4834], ["Si", 0.8786, 0.8091, 0.791], ["O", 0.6276, 0.3603, 0.9068], ["O", 0.0894, 0.5162, 0.4776], ["Si", 0.3136, 0.5391, 0.6707], ["Si", 0.4868, 0.3757, 0.8909], ["Be", 0.4853, 0.778, 0.7804], ["O", 0.465, 0.0351, 0.456], ["O", 0.0643, 0.828, 0.655], ["O", 0.0192, 0.8555, 0.7892], ["O", 0.6989, 0.9676, 0.9504], ["O", 0.2392, 0.6645, 0.4418], ["Si", 0.8824, 0.868, 0.4816], ["Si", 0.4604, 0.8917, 0.854], ["Si", 0.3006, 0.5958, 0.8023], ["Si", 0.7573, 0.0821, 0.5282], ["O", 0.0614, 0.3625, 0.8462], ["O", 0.8654, 0.9208, 0.6123], ["Be", 0.4191, 0.2071, 0.695], ["O", 0.692, 0.5298, 0.9622], ["O", 0.9291, 0.1402, 0.6329], ["Si", 0.7615, 0.195, 0.7806], ["Si", 0.7119, 0.8299, 0.747], ["O", 0.0135, 0.2083, 0.9633], ["Be", 0.9199, 0.376, 0.7563], ["O", 0.2698, 0.4735, 0.7763], ["O", 0.3842, 0.1646, 0.802], ["O", 0.6224, 0.6296, 0.4232], ["O", 0.1065, 0.3484, 0.5335], ["O", 0.1968, 0.6925, 0.5189], ["O", 0.8853, 0.8636, 0.9838], ["Si", 0.1392, 0.6051, 0.936], ["Si", 0.3627, 0.4058, 0.7448], ["O", 0.2412, 0.9566, 0.7883], ["Si", 0.1607, 0.8389, 0.774], ["O", 0.622, 0.1016, 0.5101], ["O", 0.9584, 0.9603, 0.4523], ["O", 0.1442, 0.1529, 0.5895], ["O", 0.3215, 0.4871, 0.4943], ["Si", 0.8144, 0.0514, 0.6228], ["O", 0.8521, 0.7317, 0.8316], ["O", 0.7632, 0.9071, 0.7863], ["O", 0.2655, 0.6784, 0.6681], ["O", 0.2654, 0.3035, 0.4461], ["O", 0.7042, 0.6446, 0.8922], ["O", 0.813, 0.9502, 0.5168], ["Si", 0.3627, 0.6332, 0.886], ["Be", 0.9938, 0.8493, 0.6155], ["Si", 0.3791, 0.3755, 0.4669], ["O", 0.0578, 0.7041, 0.9602], ["O", 0.6642, 0.9182, 0.7117], ["O", 0.2859, 0.0908, 0.9554], ["O", 0.5778, 0.9019, 0.8829], ["O", 0.0634, 0.632, 0.7042], ["O", 0.3788, 0.3714, 0.9923], ["O", 0.1621, 0.1369, 0.8305], ["Be", 0.8683, 0.0884, 0.8527], ["O", 0.887, 0.4279, 0.5093], ["Be", 0.234, 0.2912, 0.682], ["O", 0.9711, 0.7698, 0.5028], ["Si", 0.6164, 0.6067, 0.9289], ["O", 0.1813, 0.2416, 0.9025], ["O", 0.3656, 0.26, 0.6542], ["Si", 0.5491, 0.15, 0.4701], ["Si", 0.0652, 0.1903, 0.6304], ["Si", 0.648, 0.23, 0.93], ["O", 0.398, 0.296, 0.9166], ["O", 0.393, 0.4889, 0.6325], ["Si", 0.4958, 0.2643, 0.8046], ["O", 0.6256, 0.1971, 0.8022], ["O", 0.8028, 0.9954, 0.8777], ["O", 0.54, 0.7112, 0.9529], ["O", 0.8576, 0.1342, 0.8108], ["Be", 0.9145, 0.3931, 0.6263], ["O", 0.4104, 0.7581, 0.8686], ["O", 0.3023, 0.5556, 0.8497], ["O", 0.7392, 0.1228, 0.5794], ["O", 0.5241, 0.1255, 0.7035], ["Si", 0.7835, 0.3264, 0.5046], ["O", 0.3528, 0.997, 0.8581]]}, "definitions": "The barrier for holes is the channel's valence edge less the insulator's, and that for electrons is the insulator's conduction edge less the channel's. By our own rule, the glass's valence edge passes over one filled level for every 20 anions, which in oxides usually puts it 0.2 to 0.7 eV under the highest, and with nitrogen can put it further. Its conduction edge passes over up to as many empty levels that are spread over fewer than ten atoms.", "run_times": ["r²SCAN and HSE06 on the channel's crystal in our DFT code (8 atoms): 26 s on 16 vCPUs (Intel Xeon).", "melt, quench and vibrations of the glass with PET-MAD, 6 runs (126 atoms): 2,245 to 2,468 s each on 4 vCPUs (AMD EPYC).", "r²SCAN relaxation of the glass in our DFT code, 6 runs (126 atoms): 110 to 371 s each on 16 vCPUs (AMD EPYC).", "levels of the glass in our DFT code, once with HSE06 and twice with dielectric-dependent PBE0, 6 runs (126 atoms): 200 to 376 s each on 16 vCPUs (AMD EPYC, Intel Xeon).", "melt and quench of the insulator on the channel with PET-MAD, 10 runs (230 atoms): 702 to 1,488 s each on 16 vCPUs (AMD EPYC, Intel Xeon).", "r²SCAN relaxation of the stack in our DFT code, 10 runs (230 atoms): 87 to 315 s each on 16 vCPUs (AMD EPYC, Intel Xeon)."]}